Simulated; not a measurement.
{"formula": "SbO(AsO4)", "space_group": "P2_12_12_1", "property": "Seebeck coefficient against doping and temperature", "of": {"carriers": "electrons"}, "method": {"name": "Boltzmann equation at a constant relaxation time, on HSE06's bands with spin–orbit coupling, as our own script fitted them to its levels and r²SCAN's", "program": "The DFT code and BoltzTraP2 26.3.1", "known_error": "In our only tests with gaps over 1 eV in r²SCAN, on three oxides and TiCoSb, whose gaps reach 2.2 eV, it fell short of all 14 measured coefficients, typically by a third. Our checks add no k-points between the lines that a note describes, so a value can occasionally be off by several times what they show, above all where many bands cross near an edge, as in a supercell."}, "notes": ["Each mass is that of one parabolic band with as many electrons and the same conductivity or Seebeck coefficient.", "The values without an axis are for grains of all orientations side by side.", "While one sign of carrier conducts, the coefficient depends on how the relaxation time changes with energy, and not on its length. The second set of values has scattering in proportion to the density of states, which in doped crystals missed measurements by more, nearly always falling short, and sometimes had the wrong sign.", "The highest power factor is sought among the dopings of 10¹⁷ to 10²¹ per cm³ that give the coefficient the carriers' own sign, and leave the Fermi level within 0.5 eV of the gap.", "Doping only moves the Fermi level in the static crystal's bands, which is crude at 10²¹ per cm³. Phonon drag and polarons are left out, and whether the crystal can be so doped or so heated isn't calculated.", "The remaining notes are on the crystal's structure and ground state.", "The gap in r²SCAN is typically 20 to 30% too narrow, by our tests."], "caution": "The crystal's structure or ground state is in some doubt; see the notes after the results.", "structure": {"cell": {"a": 4.923, "b": 8.789, "c": 9.215}, "sites": [["Sb", "4a", 0.1171, 0.152, 0.3972], ["As", "4a", 0.1069, 0.5291, 0.7879], ["O", "4a", 0.0503, 0.5011, 0.9675], ["O", "4a", 0.0797, 0.8243, 0.0283], ["O", "4a", 0.1778, 0.6123, 0.2454], ["O", "4a", 0.1869, 0.0201, 0.8061], ["O", "4a", 0.2226, 0.706, 0.7494]], "relaxed_in": "r²SCAN", "starting_structure": "a calculated one from the Materials Project"}, "values": {"net_doping_per_cm3": [1e+18, 1e+19, 1e+20, 1e+21], "seebeck_coefficient_microvolt_per_K": {"300 K": [-380, -191, -58, null], "600 K": [-470, -275, -107, null], "900 K": [-523, -327, -147, null]}, "seebeck_coefficient_with_scattering_by_density_of_states_microvolt_per_K": {"300 K": [-335, -151, -36, null], "600 K": [-422, -229, -72, null], "900 K": [-473, -278, -104, null]}, "seebeck_coefficient_by_axis_microvolt_per_K": {"a": {"300 K": [-380, -191, -57, null], "600 K": [-470, -275, -108, null], "900 K": [-523, -327, -147, null]}, "b": {"300 K": [-379, -191, -57, null], "600 K": [-469, -274, -107, null], "900 K": [-522, -326, -146, null]}, "c": {"300 K": [-380, null, -58, null], "600 K": [-470, -275, -108, null], "900 K": [-524, -327, -148, null]}}, "conductivity_over_relaxation_time_1e18_per_ohm_m_s": {"300 K": [0.067, 0.67, 6.4, null], "600 K": [0.065, 0.65, 6.2, null], "900 K": [0.064, 0.63, 6.1, null]}, "conductivity_over_relaxation_time_by_axis_1e18_per_ohm_m_s": {"a": {"300 K": [0.073, 0.73, 6.9, null], "600 K": [0.071, 0.71, 6.8, null], "900 K": [0.069, 0.69, 6.6, null]}, "b": {"300 K": [0.061, 0.61, 5.8, null], "600 K": [0.06, 0.59, 5.7, null], "900 K": [0.058, 0.57, 5.5, null]}, "c": {"300 K": [0.068, null, 6.4, null], "600 K": [0.066, 0.66, 6.3, null], "900 K": [0.064, 0.64, 6.2, null]}}, "fermi_level_above_the_conduction_band_bottom_eV": {"300 K": [-0.05, 0.02, 0.18, null], "600 K": [-0.15, -0.02, 0.17, null], "900 K": [-0.28, -0.09, 0.15, null]}, "conductivity_mass_in_electron_masses": {"300 K": [0.42, 0.42, 0.44, null], "600 K": [0.43, 0.43, 0.45, null], "900 K": [0.44, 0.45, 0.46, null]}, "seebeck_mass_in_electron_masses": {"300 K": [0.41, 0.41, 0.42, null], "600 K": [0.42, 0.42, 0.42, null], "900 K": [0.42, 0.42, 0.43, null]}, "highest_power_factor_over_relaxation_time_1e10_W_per_m_K2_s": {"300 K": null, "600 K": 7.4, "900 K": 13}, "doping_at_that_power_factor_per_cm3": {"300 K": null, "600 K": 7e+19, "900 K": 1e+20}, "seebeck_coefficient_at_that_power_factor_microvolt_per_K": {"300 K": null, "600 K": -133, "900 K": -134}, "gap_of_these_bands_eV": 3.97}, "ground_state": {"method": "r²SCAN", "program": "dft", "energy_above_hull_meV_per_atom": 0, "magnetic_order": "none"}, "notes_on_the_results": {"notes": ["The bands are r²SCAN's, corrected by a fit to HSE06's own levels at 36 k-points. Near the edges the fit misses a point that is left out of it by about 2 meV, on average.", "The bands have a gap of 3.97 eV, against a gap of 2.82 eV in r²SCAN with spin–orbit coupling.", "Within 0.3 eV of their bottom, the conduction bands have minima at Γ (one valley).", "The sums count the calculated bands' states within 1.2 eV of the band edges, with BoltzTraP2's limit on the Fermi function's argument (fd._FD_XMAX) set to 60. For the second set, our script finds the mean squared velocity at each energy in bins of 0.005 meV, on up to eight randomly shifted k-meshes.", "BoltzTraP2 interpolated the bands from 246 k-points that symmetry leaves distinct, and misses further points near the edges by about 1 meV. The crystal's lattice planes lie up to 9.2 Å apart, so each k-point near a band edge was put on a line of 12 across the zone, at right angles to those planes. As a check, the sums were repeated with lines of half as many, and with a Fourier series that is smoother from one line to the next, each time with other random shifts. That changes the given tables of Seebeck coefficients and conductivities by 5% or less, with a coefficient's size taken as at least 86 μV/K and at most 500. Any that it changes by over 5%, or doesn't give, is null, as is an axis's coefficient wherever its conductivity is. So is any mass or power factor that rests on one, or itself changes by over 10%, or whose best doping isn't settled.", "A Seebeck coefficient is also null where the Fermi level would lie over 0.5 eV beyond the gap, which wasn't calculated.", "The remaining notes are on the crystal's structure and ground state.", "Only estimates put some other structures of this formula higher, so one may still be lower. They rest partly on a stored DFT result in the DFT code's r²SCAN+rVV10, shifted by a fit to the scale of the DFT code's r²SCAN, and partly on a structure that a learned potential relaxed, and DFT didn't."]}, "run_times": {"this_property": ["r²SCAN+SOC single point with band energies, 5 runs (28 atoms, 24 k-points): from 26 s (bands at 6 k-points) to 1.7 min (bands at 69 k-points) on 16 vCPUs (AMD EPYC), summing to 4.3 min.", "Gaussian-process model of a hybrid's correction to the bands, 3 runs: 1 to 2 s each on 4 vCPUs (AMD EPYC), summing to 4 s.", "HSE06+SOC single point with band energies, 4 runs (28 atoms, 8 k-points, light settings): from 1.9 min (bands at 6 k-points) to 2.9 min (bands at 9 k-points) on 32 vCPUs (AMD EPYC), summing to 9.6 min.", "r²SCAN+SOC single point with band energies, 3 runs (28 atoms, 24 k-points, bands at 51 k-points): 2.9 to 12 min each on 16 vCPUs (Intel Xeon), summing to 18 min.", "BoltzTraP2, band interpolation and Boltzmann transport, 3 runs (28 atoms, 38 bands): from 26 s to 36 s (both of those: 246 irreducible k-points) on 4 vCPUs (AMD EPYC), summing to 96 s.", "BoltzTraP2, band interpolation and search for valleys (28 atoms, 38 bands, 99 irreducible k-points): 3 s on 4 vCPUs (AMD EPYC).", "Together these used 11 vCPU-hours."]}}